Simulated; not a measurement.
{"formula": "La6MgRu2", "space_group": "C2/m", "property": "optical response and colour of a metal", "method": {"name": "r²SCAN", "program": "dft", "known_error": "In our tests on 21 metals, its reflectance near 633 nm missed the measured one by 4 percentage points in the median, but by 19 to 28 in copper, TiN and AuAl₂, and in an earlier test by 38 in VN."}, "notes": ["The spectrum is that of independent particles, without local fields or spin–orbit coupling. The free electrons' damping isn't calculated, but taken as 0.1 eV. The transitions between bands are smeared by 0.1 eV, and their lifetimes, which would smooth peaks and dips, are left out.", "A reflectance is a flat surface's at normal incidence, and the colour is that of its mirror reflection in daylight. They and ε are means over polarisations. The film is free-standing and has that mean ε, and the sunlight is AM1.5G. The sphere is far smaller than the wavelength, and a value for a range is a mean over photon energy.", "r²SCAN misplaces the f levels of La, so the transitions from or to them are unreliable.", "The lowest plasmon is taken as the first energy at which ε₁ rises through zero with an ε₂ under 2, or under 5 if that zero is sharp. The strongest peak of energy loss can lie far higher. Over 8 eV ε₁ often grazes zero, so the plasmon can be many eV wide, and another zero could have counted. Its energy hasn't been tested against measurement."], "values": {"unscreened_plasma_energy_of_free_electrons_eV": 2.25, "least_unscreened_plasma_energy_over_polarisations_eV": 1.92, "polarisation_of_plasmon_and_onset": "in the direction in which the crystal conducts best", "lowest_plasmon_eV": 12.01, "interband_onset_eV": null, "reflectance_percent": {"450 nm": 56, "550 nm": 57, "633 nm": 56, "650 nm": 55}, "permittivity_at_633_nm": {"ε1": 0.04, "ε2": 23}, "interband_ε2": {"0.5 eV": 81, "0.75 eV": 66, "1 eV": 40, "1.25 eV": 33, "1.5 eV": 26, "2 eV": 23, "3 eV": 14, "5 eV": 5.9}, "colour_CIELAB": {"L*": 80, "a*": -1, "b*": 1, "C*": 1}, "sunlight_absorbed_by_an_opaque_piece_percent": 41, "daylight_through_a_10_nm_film_percent": 21, "width_of_hyperbolic_range_eV": 0.0, "absorption_of_a_small_sphere_in_water_um2_per_um3": {"400 to 700 nm": 14, "700 to 1350 nm": 5.0}, "mean_interband_ε2_from_800_to_2500_nm": 47}, "structure": {"cell": {"a": 10.729, "b": 5.375, "c": 9.436, "beta": 101.67}, "sites": [["La", "4i", 0.0384, 0, 0.3569], ["La", "4i", 0.2979, 0, 0.6608], ["La", "4i", 0.3415, 0, 0.1365], ["Mg", "2a", 0, 0, 0], ["Ru", "4i", 0.3828, 0, 0.3976]], "relaxed_in": "r²SCAN", "starting_structure": "a calculated one from the Alexandria database"}, "ground_state": {"method": "r²SCAN", "program": "dft", "energy_above_hull_meV_per_atom": 29, "magnetic_order": "none"}, "notes_on_the_results": {"notes": ["The free electrons' plasma energy is 2.25 eV (2.8 at 4° from c, 2.0 nearly perpendicular to the bc plane and 1.9 along b). The plasmon is given for light polarised in the direction in which the crystal conducts best. That polarisation's ε₁ first rises through zero at 0.23 eV, but with an ε₂ of 156 that is too damped to count as a plasmon. The lowest zero that is sharp, or has little loss, is the plasmon at 12.01 eV.", "For light polarised in the direction in which the crystal conducts best, the ε₂ of the transitions between bands is already over 1 at 0.3 eV, the lowest energy that is looked at, so no onset is given. A clear window, in which it stays under 1 just above the plasmon, is looked for only where the plasmon lies under 5 eV.", "At 633 nm, by axis, ε is −6.3 + 26i nearly perpendicular to the ab plane, 2.5 + 22i at 6° from a and 4.0 + 20i along b. Depending on the polarisation, the reflectance runs from 50 to 63%, a contrast of 12 points by the unrounded values.", "The absorption of a small sphere of it in water has no strong, clear peak between 0.5 and 5 eV, but rises to 92 μm² per μm³ by 5 eV. The sphere's plasmon needs ε₁ near −3.5 and a small ε₂.", "From 0.66 eV to 2.44 eV, ε₁ is negative for one polarisation and positive for another. But to count as hyperbolic it has to be larger in size than ε₂ in both, and no such range is 0.05 eV wide. Within that stretch it comes nearest at 1.92 eV, where ε is −6.3 + 27i nearly perpendicular to the ab plane and 4.0 + 19i along b."]}, "run_times": {"this_property": ["r²SCAN single point with independent-particle optics (9 atoms, 240 k-points, 210 bands, k·p interpolation between the k-points): 3.9 min on 4 vCPUs (AMD EPYC)."]}}